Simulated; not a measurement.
{"formula": "Cu2MgV2O8", "space_group": "C2/m", "property": "orbital make-up of the electronic states", "method": {"name": "r²SCAN+U (U = 3 eV on Cu and 1 eV on V), with Löwdin's projections of the states", "program": "our DFT code", "known_error": "In our tests on eleven compounds of Cr to Ni, VASP's U, which acts on other orbitals than our DFT code's, gave the d states 1 to 9 points more of the valence edge, in one made the lowest empty state another band's, and moved the d states' centre up by up to 0.4 eV and the anion's p down by up to 0.6 in the five where those were compared, while another choice of orbitals often changes a share by 10 to 60% of itself."}, "notes": ["Our DFT code projects the states on free atoms' orbitals, made orthogonal by Löwdin's method, and our own script averages over energy, so counts and shares are approximate.", "A shell's centre is the mean energy of the middle 80% of its filled states, over all its element's atoms, and its marks are the means around their 10% and 90% points. Its count includes its share of the bonds, so a formally empty shell has one too.", "What a shell has below the lowest energy that is counted, as in the 2s bands of N, O and F, is left out, so its count can be short.", "Energies are from the valence-band top, and states are counted down to −12 eV. A shell may have gaps between its marks, so its centre is a mean and needn't be a level. Weight in a distant band can pull a mark far out, and the centre too.", "The U lowers the filled states of the shell that it acts on and raises the empty ones, so these figures depend on its size.", "The shares of the highest filled and the lowest empty state are means over any states that are degenerate with them. Those within 0.3 eV can differ, since a flatter band nearby can outweigh that state.", "The rest of the states lies in shells that aren't named, such as most elements' outer s, or in no orbital, as between the atoms. Most metals' empty p shells aren't projected on, so their neighbours' counts and shares take in part of that weight.", "The remaining notes are on the crystal's structure and ground state.", "In our tests on ten oxides and oxychlorides of divalent Cu, the gap in r²SCAN with a U missed measured ones by 0.4 eV on average, and was from 1.0 too narrow to 0.4 too wide.", "r²SCAN+U can choose the wrong magnetic order, or give one to a crystal that really has none."], "caution": "The crystal's structure or ground state is in some doubt; see the notes after the results.", "structure": {"cell": {"a": 10.237, "b": 5.817, "c": 5.589, "beta": 119.05}, "sites": [["Cu", "4e", 0.25, 0.25, 0], ["Mg", "2c", 0, 0, 0.5], ["V", "4i", 0.3654, 0, 0.6122], ["O", "4i", 0.2352, 0, 0.7535], ["O", "4i", 0.2675, 0, 0.2544], ["O", "8j", 0.0274, 0.2672, 0.2822]], "relaxed_in": "r²SCAN+U (U = 3 eV on Cu and 1 eV on V)", "starting_structure": "a calculated one from the Materials Project"}, "values": {"filled_shells": {"Cu 3d": {"electrons_per_atom": 9.2, "centre_eV": -3.28, "lower_mark_eV": -5.6, "upper_mark_eV": -1.3}, "V 3d": {"electrons_per_atom": 2.9, "centre_eV": -3.37, "lower_mark_eV": -5.0, "upper_mark_eV": -1.5}, "O 2p": {"electrons_per_atom": 4.9, "centre_eV": -2.68, "lower_mark_eV": -5.0, "upper_mark_eV": -0.7}}, "shares_within_0.3_eV_of_the_valence_band_top_percent": {"O 2p": 76, "Cu 3d": 19, "V 3d": 2, "the rest": 2}, "shares_within_0.3_eV_of_the_conduction_band_bottom_percent": {"Cu 3d": 59, "O 2p": 23, "V 3d": 13, "the rest": 5}, "shares_of_the_highest_filled_state_percent": {"O 2p": 76, "Cu 3d": 22, "the rest": 2}, "shares_of_the_lowest_empty_state_percent": {"Cu 3d": 63, "O 2p": 18, "V 3d": 11, "the rest": 7}}, "ground_state": {"method": "r²SCAN+U", "program": "our DFT code", "energy_above_hull_meV_per_atom": 21, "magnetic_order": "antiferromagnetic"}, "notes_on_the_results": {"notes": ["The remaining notes are on the crystal's structure and ground state.", "The crystal's relaxation moved far from the starting structure.", "The crystal lies 21 meV per atom above another structure of this formula, a measured one (COD 2002785) in space group P2_1/c.", "The electrons with a U may settle in several states, and this is the lowest that a search found in this cell."]}, "run_times": {"this_property": ["Our DFT code, r²SCAN+U single point with density of states (26 atoms, 60 k-points, 630-point k-mesh for the density of states, spin-polarised): 5.2 min on 16 vCPUs (AMD EPYC)."]}}